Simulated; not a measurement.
{"formula": "Sb2S3", "space_group": "Pnma", "property": "the electronic and static permittivities, Born charges and optical vibrations at Γ", "method": {"name": "a repeat of the dielectric response, starting from the crystal as relaxed in r²SCAN+rVV10", "program": "VASP 6.6.1", "run_in": "r²SCAN+rVV10", "the_first_calculation_was_run_in": "r²SCAN+rVV10", "as_run": ["VASP calculated the response to a field from finite fields, and the vibrations at Γ from displacements in r²SCAN+rVV10, for the crystal as our DFT code relaxed it."], "by_quantity": ["birefringence: r²SCAN+rVV10, of the electrons alone, at long wavelengths; in size", "refractive index: r²SCAN+rVV10, of the electrons alone, at long wavelengths"], "the_first_calculation_in_general": "Perturbation theory gives the electronic permittivity and, except in most magnets, the Born charges. Where it can't take the ground state's functional, another stands in. Harmonic vibrations give the ions' part. Against measurements, r²SCAN's electronic permittivity was typically 5% off (HSE06's 2%), at worst 31% high or 66% low, and the top frequency 3%. Across 120 crystals, r²SCAN's static permittivity was typically 4% off below 20, and 21% above. Our DFT code gives the electrons' response and force constants. A repeat uses VASP. Our own scripts take slopes where runs give only forces or Berry phases, impose symmetry and sum rules, find the modes, and apply Gonze and Lee's formulas.", "caveats": ["VASP's response to a field is on a fixed k-mesh, and unlike our DFT code's has no test of its own error."]}, "notes": ["VASP calculated the response to a field from finite fields, and the vibrations at Γ from displacements in r²SCAN+rVV10, for the crystal as our DFT code relaxed it.", "VASP's response to a field is on a fixed k-mesh, and unlike our DFT code's has no test of its own error. We set its finite fields up to 2.5 times as strong as those from which VASP warns of tunnelling."], "values": {"electronic_permittivity": 11.2, "static_permittivity": 65.3, "refractive_index": 3.347, "birefringence": 0.892, "lowest_optical_vibration_at_Γ_in_cm⁻¹": 26, "highest_vibration_at_Γ_without_the_longitudinal_shift_in_cm⁻¹": 344, "highest_vibration_at_Γ_with_the_longitudinal_shift_in_cm⁻¹": 345}, "structure": {"cell": {"a": 11.479, "b": 3.842, "c": 11.214}, "sites": [["Sb", "4c", 0.0289, 0.25, 0.1732], ["Sb", "4c", 0.3526, 0.25, 0.965], ["S", "4c", 0.0496, 0.25, 0.6223], ["S", "4c", 0.2046, 0.25, 0.3091], ["S", "4c", 0.376, 0.25, 0.5608]], "relaxed_in": "r²SCAN+rVV10", "starting_structure": "a measured one from the Crystallography Open Database"}, "notes_on_the_results": {"notes": ["Electronic permittivity ε∞, with the ions held: 7.81 along a, 13.59 along b and 12.20 along c, with a mean of 11.20. Well below the gap and above the vibrations, the mean gives a refractive index of 3.347, and the birefringence is 0.892.", "Born charges in e, as means over directions: Sb1 +4.43 (principal values +1.79, +5.19 and +6.31), Sb2 +4.48 (principal values +2.61, +4.06 and +6.77), S1 −3.06 (principal values −3.81, −3.78 and −1.59), S2 −2.75 (principal values −3.70, −3.42 and −1.13), S3 −3.10 (principal values −4.44, −3.57 and −1.27).", "Static permittivity, with the ions free and the cell held: 11.1 along a, 110 along b and 74.4 along c, with a mean of 65.3. Of the 54.1 that the ions add to the mean, 16.5 comes from the vibration at 112 cm⁻¹ (kinetic energy 73% S and 27% Sb), 15.1 from that at 49 cm⁻¹ (90% Sb) and 11.1 from that at 84 cm⁻¹ (62% Sb and 38% S). The lowest vibration that adds 0.1 or more is at 33 cm⁻¹ (74% Sb and 26% S), and adds 0.14. The polar vibrations' mean frequency, weighted by what each adds and taken over inverse squares, is 66 cm⁻¹.", "Optical vibrations at Γ, without the longitudinal shift, run from 26 to 344 cm⁻¹, and number 57. The lowest one's kinetic energy is 84% Sb and 16% S, and the highest one's 80% S and 20% Sb. With the field that a long polar wave brings, the highest frequency in any direction is 345 cm⁻¹."]}, "run_times": {"this_calculation": ["VASP, r²SCAN+rVV10 finite-field permittivity and Born charges with their ground state (20 atoms, 72 k-points): 5.2 h on 16 vCPUs (Intel Xeon).", "VASP, r²SCAN+rVV10 forces in one displaced cell for Γ phonons, 20 runs (20 atoms, 32 k-points): 4.8 to 26 min each on 16 vCPUs, summing to 2.8 h.", "Together these used 127 vCPU-hours."]}}